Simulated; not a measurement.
{"formula": "SrEu(CN2)Cl2", "space_group": "Cm", "property": "magnetic ground state among collinear orders", "method": {"name": "r²SCAN", "program": "dft", "known_error": "On compounds whose moments are Eu's in our tests, it told rightly whether a magnet has a net moment or is an antiferromagnet in 40 of 65, gave a net moment to 25 of the 51 antiferromagnets, and gave moments to all 6 that have no magnetic order. Its competing phases and elements may have used any of our builds. Put on one zero, their energies agreed within 0.13 meV per atom in nine of ten, but about one magnetic run in fifty ended in another state."}, "notes": ["The moments are spins alone, and a site's is that within a sphere whose radius is about 0.4 of its atom's shortest bond.", "r²SCAN can make the volume of a compound of divalent Eu 5% too small.", "r²SCAN puts europium's filled 4f states too high, so the real gap may be much wider than r²SCAN's."], "caution": "Some of these results are doubtful; see the notes after them.", "structure": {"cell": {"a": 9.637, "b": 4.23, "c": 7.238, "beta": 98.13}, "sites": [["Sr", "2a", 0, 0, 0], ["Eu", "2a", 0.3635, 0, 0.5414], ["C", "2a", 0.6816, 0, 0.768], ["N", "2a", 0.5662, 0, 0.8216], ["N", "2a", 0.7971, 0, 0.7143], ["Cl", "2a", 0.0532, 0, 0.422], ["Cl", "2a", 0.3118, 0, 0.1233]], "relaxed_in": "r²SCAN", "starting_structure": "a calculated one from the Open Quantum Materials Database"}, "values": {"magnetic_order": "ferromagnetic", "kind_of_order_is_decided_in_this_method": false, "net_moment_μB_per_formula_unit": 7.0, "magnetisation_T": 0.56, "site_moments_μB": {"Eu": 6.78}, "list_of_orders": [{"order": "parallel spins", "energy_meV_per_magnetic_atom": 0}, {"order": "spins opposed in none of the Eu–Eu pairs at 4.23 Å, none at 5.26 Å and all at 7.24 Å", "energy_meV_per_magnetic_atom": 0.2}, {"order": "spins opposed in none of the Eu–Eu pairs at 4.23 Å, half at 5.26 Å and none at 7.24 Å", "energy_meV_per_magnetic_atom": 1.3}, {"order": "spins opposed in none of the Eu–Eu pairs at 4.23 Å, all at 5.26 Å and none at 7.24 Å", "energy_meV_per_magnetic_atom": 2.6}, {"order": "spins opposed in all of the Eu–Eu pairs at 4.23 Å, half at 5.26 Å and none at 7.24 Å", "energy_meV_per_magnetic_atom": 4.0}]}, "ground_state": {"method": "r²SCAN", "program": "dft", "energy_above_hull_meV_per_atom": 1}, "notes_on_the_results": {"notes": ["By their coarse meshes of k-points, the list's energies can be several meV off.", "The magnetic order is undecided, since the lowest states are too close to rank with confidence. One of them has opposed spins and no net moment, and the values are for another.", "This is the lowest state found from seven collinear starts. The list's distances and energies, per Eu, are from rougher runs with fewer k-points, on the structure relaxed from parallel spins. With the full k-points, and relaxed only where that promised a gain, the best other state lies 0.2 meV per Eu higher. The gap depends on the order: in r²SCAN and on the same k-points, another state, with opposed spins and no net moment, has a gap that is 0.08 eV wider. The list leaves out further states, from +2.7 up."]}}